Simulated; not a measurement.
{"series": "Knocking the modifier's own atom off bare Al(110), along the normal (8 in the cell, or 8.9 per nm²)", "what_changes": "the modifier, and with it the site", "about": "These values are gathered from the members' own records, and the series may have further members that aren't given here. A pair of members is compared in the methods that have both. The methods disagree on it if two put it in opposite orders, each by more than any stated margin, and it's otherwise too close to tell if one is within that margin. Signs are counted likewise. A percentage is null where the mean size is within the margin. Agreement between methods doesn't show that they're right.", "quantities": [{"quantity": "the least kick that takes it off, in eV", "methods_and_checks": ["Molecular dynamics in r²SCAN in VASP, on few k-points, with each threshold found to within 3%. Where surfaces are compared, each has one site, chosen for its few bonds to the host, and beside a foreign atom if any is. It needn't be the easiest site. A group's atoms all get the same velocity, and the threshold for a recoil of just one of them could be quite different. A sample was searched again in other functionals. Three thresholds in r²SCAN were checked against electron-beam damage. A threshold's largest part is the energy to free an atom, which was checked by 24 elements' cohesive energies, without zero-point or spin–orbit terms. In r²SCAN those are a mean of 0.36 eV (6%) off, and the differences between elements 0.51 eV (25%), of which 94% have the right sign. The three thresholds meet the marks that were set beforehand, but those differences miss theirs, of 20%, so a comparison between elemental solids is rough."], "members": [{"member": "added Br: Br from atom 67, with 1 bond to Al", "note": "Br₃Al leaves. Its own record lists doubts."}, {"member": "added Cl: Cl from atom 71, with 1 bond to Al", "note": "Cl₃Al leaves.", "r²SCAN": 4.68}, {"member": "added F: F from atom 65, with 1 bond to Al", "r²SCAN": 8.36}, {"member": "added O: O from atom 66, with 2 bonds to Al", "r²SCAN": 10.7, "PBEsol": 10.7, "RPBE": 9.75}]}, {"quantity": "the frozen removal energy, in eV", "methods_and_checks": ["In VASP, on few k-points. The energy to take the kicked atoms far away with every atom frozen, theirs and the slab's, as single points on the r²SCAN structure. The slab and the free atoms are each neutral, and each the lowest that a few starting spins led to. The other methods start from r²SCAN's electronic states, and only rVV10 has long-range dispersion. Nothing relaxes, so it's more than a desorption energy. It can't be measured."], "members": [{"member": "added Br: Br from atom 67, with 1 bond to Al", "note": "Its own record lists doubts.", "r²SCAN": 4.35, "r²SCAN+rVV10": 4.46, "PBEsol": 4.41, "RPBE": 3.91}, {"member": "added Cl: Cl from atom 71, with 1 bond to Al", "r²SCAN": 4.99, "r²SCAN+rVV10": 5.07, "PBEsol": 5.12, "RPBE": 4.66}, {"member": "added F: F from atom 65, with 1 bond to Al", "r²SCAN": 7.12, "r²SCAN+rVV10": 7.14, "PBEsol": 7.32, "RPBE": 6.82}, {"member": "added O: O from atom 66, with 2 bonds to Al", "r²SCAN": 8.65, "r²SCAN+rVV10": 8.72, "PBEsol": 8.84, "RPBE": 8.05}], "agreement": {"margin": 0.1, "all methods": {"on_each_member's_sign": {"agree": 4, "disagree": 0}, "on_each_pair's_order": {"agree": 6, "disagree": 0}}, "r²SCAN+rVV10 against r²SCAN": {"on_each_member's_sign": {"agree": 4, "disagree": 0}, "on_each_pair's_order": {"agree": 6, "disagree": 0}, "mean_difference": 0.07, "mean_absolute_difference_as_percent_of_the_mean_size": 1.1, "mean_absolute_difference_in_changes_between_members_as_percent_of_their_mean_size": 1.9}, "PBEsol against r²SCAN": {"on_each_member's_sign": {"agree": 4, "disagree": 0}, "on_each_pair's_order": {"agree": 6, "disagree": 0}, "mean_difference": 0.145, "mean_absolute_difference_as_percent_of_the_mean_size": 2.3, "mean_absolute_difference_in_changes_between_members_as_percent_of_their_mean_size": 3.2}, "RPBE against r²SCAN": {"on_each_member's_sign": {"agree": 4, "disagree": 0}, "on_each_pair's_order": {"agree": 6, "disagree": 0}, "mean_difference": -0.417, "mean_absolute_difference_as_percent_of_the_mean_size": 6.7, "mean_absolute_difference_in_changes_between_members_as_percent_of_their_mean_size": 6.7}}}]}